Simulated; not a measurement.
{"formula": "Y3RuZn2", "space_group": "P4/mmm", "property": "optical response and colour of a metal", "method": {"name": "r²SCAN", "program": "dft", "known_error": "In our tests on 21 metals, its reflectance near 633 nm missed the measured one by 4 percentage points in the median, but by 19 to 28 in copper, TiN and AuAl₂, and in an earlier test by 38 in VN."}, "notes": ["The spectrum is that of independent particles, without local fields or spin–orbit coupling. The free electrons' damping isn't calculated, but taken as 0.1 eV. The transitions between bands are smeared by 0.1 eV, and their lifetimes, which would smooth peaks and dips, are left out.", "A reflectance is a flat surface's at normal incidence, and the colour is that of its mirror reflection in daylight. They and ε are means over polarisations. The film is free-standing and has that mean ε, and the sunlight is AM1.5G. The sphere is far smaller than the wavelength, and a value for a range is a mean over photon energy. The dip is the lowest clear local minimum from 390 to 750 nm, and its place is only rough.", "The lowest plasmon is taken as the first energy at which ε₁ rises through zero with an ε₂ under 2, or under 5 if that zero is sharp. The strongest peak of energy loss can lie far higher. Over 8 eV ε₁ often grazes zero, so the plasmon can be many eV wide, and another zero could have counted. Its energy hasn't been tested against measurement."], "caution": "The crystal's structure or ground state is in some doubt; see the notes after the results.", "values": {"unscreened_plasma_energy_of_free_electrons_eV": 4.67, "least_unscreened_plasma_energy_over_polarisations_eV": 4.33, "polarisation_of_plasmon_and_onset": "across c", "lowest_plasmon_eV": 12.95, "interband_onset_eV": null, "reflectance_percent": {"450 nm": 45, "550 nm": 52, "633 nm": 51, "650 nm": 50}, "permittivity_at_633_nm": {"ε1": 3.7, "ε2": 20}, "dip_in_reflectance": {"wavelength_nm": 400, "reflectance_percent": 38}, "interband_ε2": {"0.5 eV": 23, "0.75 eV": 17, "1 eV": 21, "1.25 eV": 16, "1.5 eV": 14, "2 eV": 20, "3 eV": 9.5, "5 eV": 8.5}, "colour_CIELAB": {"L*": 77, "a*": -2, "b*": 7, "C*": 7}, "sunlight_absorbed_by_an_opaque_piece_percent": 46, "daylight_through_a_10_nm_film_percent": 26, "width_of_hyperbolic_range_eV": 0.0, "absorption_of_a_small_sphere_in_water_um2_per_um3": {"400 to 700 nm": 18, "700 to 1350 nm": 8.0}, "mean_interband_ε2_from_800_to_2500_nm": 18}, "structure": {"cell": {"a": 3.5, "c": 10.591}, "sites": [["Y", "1a", 0, 0, 0], ["Y", "2g", 0, 0, 0.3463], ["Ru", "1d", 0.5, 0.5, 0.5], ["Zn", "2h", 0.5, 0.5, 0.1706]], "relaxed_in": "r²SCAN", "starting_structure": "a calculated one from the Alexandria database"}, "ground_state": {"method": "r²SCAN", "program": "dft", "energy_above_hull_meV_per_atom": 6, "magnetic_order": "none"}, "notes_on_the_results": {"notes": ["The free electrons' plasma energy is 4.67 eV (4.8 across c and 4.3 along c). The plasmon is given for light polarised across c, where the crystal conducts best. That polarisation's ε₁ first rises through zero at 1.51 eV, but with an ε₂ of 14 that is too damped to count as a plasmon. The lowest zero that is sharp, or has little loss, is the plasmon at 12.95 eV.", "Up to 8 eV, the mean ε₂ of the transitions between bands has local peaks of 20 at 2.0 eV and 13 at 3.4 eV. For light polarised across c, the ε₂ of the transitions between bands is already over 1 at 0.3 eV, the lowest energy that is looked at, so no onset is given. A clear window, in which it stays under 1 just above the plasmon, is looked for only where the plasmon lies under 5 eV.", "Between 0.5 and 5 eV, a small sphere of it in water absorbs with its most prominent peak at 2.88 eV, where its cross-section for each volume is 28 μm² per μm³ and ε is −0.75 + 9.5i for the polarisation that absorbs most. By 5 eV that cross-section has risen further, to 64. The sphere's plasmon needs ε₁ near −3.5 and a small ε₂.", "From 3.42 eV to 3.78 eV, ε₁ is negative for one polarisation and positive for another, and that is the widest of several such stretches. But to count as hyperbolic it has to be larger in size than ε₂ in both, and no such range is 0.05 eV wide. Within that stretch it comes nearest at 3.68 eV, where ε is −1.0 + 12i across c and 1.7 + 15i along c.", "The remaining notes are on the crystal's structure and ground state.", "Another structure of this formula, one built by analogy with a form of Y₃RuRh₂, in space group Cmmm, lies 6 meV per atom below the crystal."]}, "run_times": {"this_property": ["r²SCAN single point with independent-particle optics (6 atoms, 486 k-points, 96 bands, k·p interpolation between the k-points): 47 s on 4 vCPUs (AMD EPYC)."]}}